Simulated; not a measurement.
{"formula": "Hf3Al4C6", "space_group": "R-3m", "property": "Bader charges", "method": {"name": "r²SCAN, with Bader's analysis of the density", "program": "our DFT code", "known_error": "In our tests on over 100 crystals, our DFT code's and VASP's mean charges of an element differed by 0.01 e in the median, and by about 0.3 e at most, in perchlorates, where our DFT code's match a calculation with all the electrons."}, "notes": ["Sites are numbered by element in the order of the structure's list, and are given only where an element's atoms differ by 0.05 e or more.", "A Bader charge is not an oxidation state: in a salt it's usually smaller, and in an alloy it also counts how the atoms share the space.", "Our own script averages the atoms' charges, and gives any maximum of the density on a bond between two like atoms of a non-metal or metalloid to those atoms.", "Electrons between the atoms, as in an electride, count as an atom's unless the density has a maximum there.", "The values leave out spin–orbit coupling."], "structure": {"cell": {"a": 3.312, "c": 48.865}, "sites": [["Hf", "3a", 0, 0, 0], ["Hf", "6c", 0, 0, 0.3879], ["Al", "6c", 0, 0, 0.1478], ["Al", "6c", 0, 0, 0.2319], ["C", "6c", 0, 0, 0.0827], ["C", "6c", 0, 0, 0.1923], ["C", "6c", 0, 0, 0.3059]], "relaxed_in": "r²SCAN", "starting_structure": "a calculated one from the Materials Project"}, "values": {"mean_charges_e": {"Hf": 2.09, "Al": 2.37, "C": -2.63}, "charges_of_unlike_sites_e": {"C1": -2.67, "C2": -3.11, "C3": -2.1}, "mean_basin_volumes_Å3": {"Hf": 11.2, "Al": 4.3, "C": 17.4}}, "ground_state": {"method": "r²SCAN", "program": "our DFT code", "energy_above_hull_meV_per_atom": 20, "magnetic_order": "none"}, "run_times": {"this_property": ["Our DFT code, r²SCAN single point with Bader charges (13 atoms, 625 k-points): 42 s on 4 vCPUs (AMD EPYC)."]}}